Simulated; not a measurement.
{"formula": "Cs3Bi2Br9", "space_group": "P-3m1", "property": "the band gap as a Kohn–Sham gap plus an explicit derivative discontinuity", "method": {"name": "the GLLB-SC potential, starting from the crystal as relaxed in r²SCAN+rVV10", "program": "GPAW 26.7.0", "run_in": "GLLB-SC", "in_general": "Kuisma and colleagues' potential (2010) models exact exchange, and jumps when an electron is added. It runs self-consistently on the ground state's structure, in any antiferromagnetic order, without spin–orbit coupling. Against measured gaps (Tran and Blaha's list, 2017), at measured cells, ours err by 0.35 eV without bias for 29 common s–p semiconductors. They average 0.8 eV too high for 19 wide-gap insulators, and 0.9 too low for four copper(I) compounds. GPAW gives the levels and the discontinuity, and our own scripts find the band edges. Any check in JDFTx uses pseudopotentials from an atomic solver of our own, since it can't read GPAW's files."}, "structure": {"cell": {"a": 7.896, "c": 9.798}, "sites": [["Cs", "1a", 0, 0, 0], ["Cs", "2d", "1/3", "2/3", 0.336], ["Bi", "2d", "1/3", "2/3", 0.8068], ["Br", "3e", 0.5, 0, 0], ["Br", "6i", 0.1638, 0.8362, 0.6593]], "relaxed_in": "r²SCAN+rVV10", "starting_structure": "a measured one from the Crystallography Open Database"}, "values": {"band_gap_in_GLLB-SC_in_eV": 4.0, "excess_of_the_least_direct_gap_over_the_band_gap_in_GLLB-SC_in_eV": 0.02}, "notes_on_the_results": {"notes": ["Band gap in GLLB-SC, by GPAW, on the structure that r²SCAN+rVV10 gave: 4.00 eV, indirect, from a point near k = (0.11, 0.11, 0) to Γ. At their nearest, the two edges' k-points lie 0.18 Å⁻¹ apart. The least direct gap is 4.02 eV, at Γ. Here k is in the reciprocal axes of the conventional cell.", "The Kohn–Sham levels lie 2.86 eV apart, and the derivative discontinuity raises the empty ones by 1.14 eV.", "Band gap in r²SCAN+rVV10 itself, by our DFT code in the ground state: 2.76 eV, indirect, from a point near k = (0.11, 0.11, 0) to Γ."]}, "run_times": {"this_calculation": ["GPAW, GLLB-SC ground state and band-edge search (14 atoms, 18 k-points): 6.1 min on 16 vCPUs (AMD EPYC)."]}}